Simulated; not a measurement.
{"formula": "SrGa2Br8", "space_group": "C2/m", "property": "effective masses", "method": {"name": "r²SCAN+rVV10 without spin–orbit coupling or phonons, as the bare bands' conductivity masses, averaged over each edge's carriers at 300 K", "program": "The DFT code and BoltzTraP2 26.3.1", "known_error": "We have no test on bands as narrow as its holes', whose masses depend strongly on the functional, and whose real carriers often hop as small polarons, while in our tests the electrons' masses of 12 semiconductors were 8% off HSE06's."}, "notes": ["A carrier's mass is the harmonic mean over directions.", "The distance to the next band is the least at one k-point, among the states within 0.1 eV of the edge.", "The remaining notes are on the crystal's structure and ground state.", "The gap of a halide in r²SCAN+rVV10 is typically 25 to 35% too narrow, by our tests."], "caution": "The crystal's structure or ground state is in some doubt; see the notes after the results.", "structure": {"cell": {"a": 13.382, "b": 7.913, "c": 7.21, "beta": 103.98}, "sites": [["Sr", "2a", 0, 0, 0], ["Ga", "4i", 0.2009, 0, 0.6791], ["Br", "4i", 0.1808, 0, 0.3445], ["Br", "4i", 0.3773, 0, 0.7965], ["Br", "8j", 0.1152, 0.2326, 0.7723]], "relaxed_in": "r²SCAN+rVV10", "starting_structure": "a calculated one from the Open Quantum Materials Database"}, "values": {"electron_mass_mₑ": 0.46, "electron_masses_by_direction_mₑ": {"normal to the bc plane": 0.33, "along b": 0.53, "along c": 0.66}, "electron_density_of_states_mass_mₑ": 0.47, "effective_density_of_conduction_states_at_300_K_per_cm3": 8e+18, "conduction_bottom_at": "Γ", "distance_to_the_next_conduction_band_eV": 0.57, "hole_mass_mₑ": 4.3, "hole_masses_by_direction_mₑ": {"along b": 3.1, "at 12° from the normal to the ab plane": 4.4, "at 12° from a": 7.1}, "hole_density_of_states_mass_mₑ": 8.2, "effective_density_of_valence_states_at_300_K_per_cm3": 5.8e+20, "valence_top_at": "Γ", "distance_to_the_next_valence_band_eV": 0.0}, "ground_state": {"method": "r²SCAN+rVV10", "program": "dft", "energy_above_hull_meV_per_atom": 35, "magnetic_order": "none"}, "notes_on_the_results": {"notes": ["The remaining notes are on the crystal's structure and ground state.", "The crystal's relaxation moved far from the starting structure.", "The crystal lies 35 meV per atom above another structure of this formula, one built by analogy with a form of SrAl₂Cl₈, in space group P2/c."]}, "run_times": {"this_property": ["r²SCAN+rVV10 single point with band energies, 6 runs (11 atoms, 30 k-points): from 8 s (bands at 139 k-points) to 23 s (bands at 46 k-points) on 16 vCPUs, summing to 95 s.", "r²SCAN+rVV10 single point with band energies (11 atoms, 30 k-points, bands at 1 k-point): 5 s on 4 vCPUs (AMD EPYC).", "BoltzTraP2, band interpolation and Boltzmann transport (11 atoms, 10 bands, 696 irreducible k-points): 23 s on 4 vCPUs (AMD EPYC).", "Together these used 27 vCPU-minutes."]}}